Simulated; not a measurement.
{"formula": "Y4CO2N", "space_group": "I4/mmm", "property": "electric field gradients and quadrupole couplings", "method": {"name": "r²SCAN", "program": "dft", "known_error": "In our tests on 74 crystals, 83 quadrupole couplings of various elements lay typically 10% from the measured ones, and within 25% four times in five, though small ones can be far off."}, "notes": ["The gradients are for atoms at rest. Vzz is the tensor's principal value of largest size. A coupling is the size of eQVzz/h, for the isotope's tabulated quadrupole moment Q (Stone, IAEA, INDC(NDS)-0833, 2021). A site's number counts its element's sites in the structure's order."], "caution": "Some of these results are doubtful; see the notes after them.", "structure": {"cell": {"a": 4.91, "c": 9.736}, "sites": [["Y", "4c", 0, 0.5, 0], ["Y", "4e", 0, 0, 0.2512], ["C", "2a", 0, 0, 0], ["O", "4d", 0, 0.5, 0.25], ["N", "2b", 0, 0, 0.5]], "relaxed_in": "r²SCAN", "starting_structure": "a calculated one from the Alexandria database"}, "values": {"sites": {"Y1": {"Vzz_1e21_V_per_m2": 13.3, "asymmetry": 0.83}, "Y2": {"Vzz_1e21_V_per_m2": -16.2, "asymmetry": 0.0}, "C": {"Vzz_1e21_V_per_m2": 0.03}, "O": {"Vzz_1e21_V_per_m2": -1.48, "asymmetry": 0.0, "isotope": "17O", "quadrupole_coupling_size_MHz": 0.917, "highest_NQR_line_MHz": 0.275}, "N": {"Vzz_1e21_V_per_m2": 0.73, "asymmetry": 0.0, "Vzz_axis": "along c (towards a neighbouring Y)", "isotope": "14N", "quadrupole_coupling_size_MHz": 0.36, "highest_NQR_line_MHz": 0.27}}}, "ground_state": {"method": "r²SCAN", "program": "dft", "energy_above_hull_meV_per_atom": 28, "magnetic_order": "none"}, "notes_on_the_results": {"notes": ["By Löwdin's projections, N's p orbital along the axis of Vzz holds 1.41 electrons, and the two across it 1.43 each on average. These counts move charge from anions to cations, so they compare only between sites with like neighbours, and to about 0.03 electron. In our tests an imbalance of under 0.2 electron followed the gradient poorly.", "At Y1, Y2, C and O, a coarser mesh of k-points may change the gradient by up to a quarter, or by 0.04 × 10²¹ V/m² where it is small.", "At C the asymmetry comes out as 0.00. Only Vzz is given as a value, and it shows only that the gradient is near zero, since in a metal so small a one may be mostly the k-mesh's noise.", "Where the asymmetry is near 1, Vzz's sign and axis say little."]}, "run_times": {"this_property": ["r²SCAN single point with electric field gradients (8 atoms, 3,456 k-points): 8 s on 16 vCPUs (AMD EPYC).", "r²SCAN single point with electric field gradients (8 atoms, 1,600 k-points): 17 s on 4 vCPUs (Intel Xeon).", "r²SCAN single point (8 atoms, 800 k-points): 11 s on 4 vCPUs (AMD EPYC).", "Together these used 4.0 vCPU-minutes."]}}